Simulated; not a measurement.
{"formula": "GdIr2Si2", "space_group": "P4/nmm", "property": "orbital make-up of the electronic states", "method": {"name": "r²SCAN, with Löwdin's projections of the states", "program": "our DFT code", "known_error": "In our tests on 61 crystals, our DFT code and VASP agreed within 0.05 eV on a centre and 1 point on a share nine times in ten, but another choice of orbitals often changes a share by 10 to 60% of itself, and typically moves a centre by 0.1 eV, or by 0.3 for an early metal's d and 0.7 for a metal's p."}, "notes": ["Our DFT code projects the states on free atoms' orbitals, made orthogonal by Löwdin's method, and our own script averages over energy, so counts and shares are approximate.", "A shell's centre is the mean energy of the middle 80% of its filled states, over all its element's atoms, and its marks are the means around their 10% and 90% points. Its count includes its share of the bonds, so a formally empty shell has one too.", "r²SCAN puts Gd's filled 4f states about 3 eV too high, and its empty ones too low.", "Energies are from the Fermi level, and states are counted down to −12 eV, or −17 for Gd 5d and Si 3p. A shell may have gaps between its marks, so its centre is a mean and needn't be a level. Weight in a distant band can pull a mark far out, and the centre too.", "Densities of states are of both spins, and are converged to about 5%, except beside narrow peaks and in dips. Those at the Fermi level are averaged over about 0.1 eV, so beside a steep edge they take in its tail.", "The rest of the states lies in shells that aren't named, such as most elements' outer s, or in no orbital, as between the atoms. Most metals' empty p shells aren't projected on, so their neighbours' counts and shares take in part of that weight.", "The d shell of Gd is wide enough to take in part of the neighbours' states, so its weight in the filled states and at the Fermi level can be too high.", "These states are calculated without spin–orbit coupling, which would split Gd 4f and Ir 5d.", "The remaining notes are on the crystal's structure and ground state.", "r²SCAN can choose the wrong magnetic order in a metal."], "caution": "The crystal's structure or ground state is in some doubt; see the notes after the results.", "structure": {"origin_choice": 2, "cell": {"a": 4.126, "c": 9.828}, "sites": [["Gd", "2c", 0.25, 0.25, 0.2547], ["Ir", "2a", 0.75, 0.25, 0], ["Ir", "2c", 0.25, 0.25, 0.6281], ["Si", "2b", 0.75, 0.25, 0.5], ["Si", "2c", 0.25, 0.25, 0.87]], "relaxed_in": "r²SCAN", "starting_structure": "a calculated one from the Open Quantum Materials Database"}, "values": {"filled_shells": {"Gd 5d": {"electrons_per_atom": 2.2, "centre_eV": -3.05, "lower_mark_eV": -8.3, "upper_mark_eV": -0.3}, "Gd 4f": {"electrons_per_atom": 7.1, "centre_eV": -5.06, "lower_mark_eV": -5.2, "upper_mark_eV": -4.9}, "Ir 5d": {"electrons_per_atom": 8.1, "centre_eV": -3.46, "lower_mark_eV": -6.0, "upper_mark_eV": -1.5}, "Si 3p": {"electrons_per_atom": 2.7, "centre_eV": -4.26, "lower_mark_eV": -7.1, "upper_mark_eV": -0.8}}, "states_at_the_fermi_level_per_eV_per_atom": 0.41, "mean_states_per_eV_per_atom_in_ranges_from_the_fermi_level": {"−1.5 to 0 eV": 0.49, "−0.3 to 0 eV": 0.53, "0 to 0.3 eV": 0.35, "0 to 1.5 eV": 0.4}, "shares_at_the_fermi_level_percent": {"Ir 5d": 33, "Si 3p": 27, "Gd 5d": 27, "Gd 4f": 2, "the rest": 12}, "states_at_the_fermi_level_per_eV_per_atom_of_its_element": {"Gd 5d": 0.55, "Gd 4f": 0.038, "Ir 5d": 0.34, "Si 3p": 0.28}}, "ground_state": {"method": "r²SCAN", "program": "our DFT code", "energy_above_hull_meV_per_atom": 32, "magnetic_order": "antiferromagnetic"}, "notes_on_the_results": {"notes": ["Within 1.5 eV of the Fermi level the density of states, per eV and atom and averaged over about 0.1 eV, is highest (0.57) at −0.40 eV. Within 1.5 eV of the Fermi level it is lowest (0.33) at +0.50 eV.", "The remaining notes are on the crystal's structure and ground state.", "The crystal lies 32 meV per atom above another structure of this formula, one from the Materials Project in space group I4/mmm."]}, "run_times": {"this_property": ["Our DFT code, r²SCAN single point with density of states (10 atoms, 324 k-points, 1,792-point k-mesh for the density of states, spin-polarised): 60 s on 16 vCPUs (AMD EPYC)."]}}